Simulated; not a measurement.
{"formula": "CsCeNiS3", "space_group": "Cmcm", "property": "orbital make-up of the electronic states", "method": {"name": "r²SCAN+rVV10, with Löwdin's projections of the states", "program": "our DFT code", "known_error": "In our tests on 61 crystals, our DFT code and VASP agreed within 0.05 eV on a centre and 1 point on a share nine times in ten, but another choice of orbitals often changes a share by 10 to 60% of itself, and typically moves a centre by 0.1 eV, or by 0.3 for an early metal's d and 0.7 for a metal's p."}, "notes": ["Our DFT code projects the states on free atoms' orbitals, made orthogonal by Löwdin's method, and our own script averages over energy, so counts and shares are approximate.", "A shell's centre is the mean energy of the middle 80% of its filled states, over all its element's atoms, and its marks are the means around their 10% and 90% points. Its count includes its share of the bonds, so a formally empty shell has one too.", "Energies are from the valence-band top, and states are counted down to −12 eV, or −17 for Cs 5p, Ce 5d and S 3p. A shell may have gaps between its marks, so its centre is a mean and needn't be a level. Weight in a distant band can pull a mark far out, and the centre too.", "The shares of the highest filled and the lowest empty state are means over any states that are degenerate with them. Those within 0.3 eV can differ, since a flatter band nearby can outweigh that state.", "The rest of the states lies in shells that aren't named, such as most elements' outer s, or in no orbital, as between the atoms. Most metals' empty p shells aren't projected on, so their neighbours' counts and shares take in part of that weight.", "The empty d shell of Cs isn't projected on, so the other atoms' shares take in part of that weight.", "The d shell of Ce is wide enough to take in part of the neighbours' states, so its weight in the filled states can be too high.", "These states are calculated without spin–orbit coupling, which would split Ce 4f and Cs 5p.", "The remaining notes are on the crystal's structure and ground state.", "r²SCAN leaves the 4f electron of trivalent Ce at the Fermi level, which can make an insulator a metal. A partly filled 4f shell has several states in r²SCAN, and a calculation can end in one that is up to 0.1 eV per atom above the lowest.", "r²SCAN's large moments can open a gap in a chalcogenide or pnictide of Fe, Co or Ni that is really a metal, as FeSe is, though a real gap may also be over twice as wide.", "r²SCAN+rVV10 can choose the wrong magnetic order, or give one to a crystal that really has none."], "caution": "The crystal's structure or ground state is in some doubt; see the notes after the results.", "values": {"filled_shells": {"Cs 5p": {"electrons_per_atom": 6.0, "centre_eV": -8.44, "lower_mark_eV": -8.8, "upper_mark_eV": -8.0}, "Ce 5d": {"electrons_per_atom": 2.2, "centre_eV": null, "lower_mark_eV": null, "upper_mark_eV": -1.0}, "Ce 4f": {"electrons_per_atom": 1.1, "centre_eV": -1.06, "lower_mark_eV": -2.9, "upper_mark_eV": -0.1}, "Ni 3d": {"electrons_per_atom": 8.6, "centre_eV": -1.68, "lower_mark_eV": -3.8, "upper_mark_eV": -0.2}, "S 3p": {"electrons_per_atom": 4.7, "centre_eV": -2.9, "lower_mark_eV": -4.4, "upper_mark_eV": -1.1}}, "shares_within_0.3_eV_of_the_valence_band_top_percent": {"Ni 3d": 61, "S 3p": 17, "Ce 4f": 14, "Ce 5d": 4, "the rest": 3}, "shares_within_0.3_eV_of_the_conduction_band_bottom_percent": {"Ce 4f": 91, "Ni 3d": 6, "S 3p": 2, "Ce 5d": 1, "the rest": 1}, "shares_of_the_highest_filled_state_percent": {"Ni 3d": 49, "Ce 4f": 28, "S 3p": 21, "the rest": 2}, "shares_of_the_lowest_empty_state_percent": {"Ce 4f": 69, "Ni 3d": 21, "S 3p": 5, "the rest": 4}}, "structure": {"cell": {"a": 4.032, "b": 14.799, "c": 10.557}, "sites": [["Cs", "4c", 0, 0.2627, 0.25], ["Ce", "4a", 0, 0, 0], ["Ni", "4c", 0, 0.5365, 0.25], ["S", "4c", 0, 0.9582, 0.25], ["S", "8f", 0, 0.3838, 0.5654]], "relaxed_in": "r²SCAN+rVV10", "starting_structure": "a calculated one from the Alexandria database"}, "ground_state": {"method": "r²SCAN+rVV10", "program": "our DFT code", "energy_above_hull_meV_per_atom": 18, "magnetic_order": "antiferromagnetic", "kind_of_order_is_decided_in_this_method": false}, "notes_on_the_results": {"notes": ["Part of Ce 5d lies far down, among the s bands, which pull its lower mark down to −12.6 eV, and can pull its centre too, which comes out at −4.19 eV, so neither is given as a value.", "The highest energy at which Cs 5p holds most of the states is −8.02 eV, and the next band begins 2.50 eV above that.", "The remaining notes are on the crystal's structure and ground state.", "Its Ce comes out tetravalent, with no moment, which is doubtful in a compound without N, O, F or Cl: in our tests Ce was trivalent in all 30 such compounds that had a gap and a measured structure, though most of their formulas ask for that. So the real crystal, if it exists, may have moments on Ce, and then a narrower gap or none, whatever the method's usual error."]}, "run_times": {"this_property": ["Our DFT code, r²SCAN+rVV10 single point with density of states (24 atoms, 48 k-points, 336-point k-mesh for the density of states, spin-polarised): 3.8 min on 16 vCPUs (Intel Xeon)."]}}